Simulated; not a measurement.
{"formula": "Cs2MgGeS4", "space_group": "Fddd", "property": "refractive index and optical absorption", "method": {"name": "r²SCAN+rVV10 by independent particles, moved to HSE06's gap, without excitons, local fields, phonons or spin–orbit coupling", "program": "dft", "known_error": "In our tests on 54 crystals with direct gaps over 1.2 eV, it missed the refractive index measured below the gap by 3% on average, while Abbe numbers were about a quarter too high, and absorption near the edge was often only half the measured."}, "notes": ["The onsets share the error of HSE06's gap. In our tests on 150 semiconductors to which it gave 1 to 4 eV, HSE06 missed the measured gap by 0.3 eV on average, and was up to about 1 eV too narrow in ionic ones.", "The remaining notes are on the crystal's structure and ground state.", "The gap in r²SCAN+rVV10 is typically 20 to 30% too narrow, by our tests."], "values": {"refractive_index_at_long_wavelengths": 1.93, "electronic_permittivity": 3.73, "refractive_index_at_589_nm": 1.99, "refractive_index_at_589_nm_by_polarisation": {"along a": 2.03, "along b": 1.97, "along c": 1.96}, "birefringence_at_long_wavelengths": 0.06, "birefringence_at_589_nm": 0.065, "abbe_number": 24, "onset_of_direct_absorption_at_1_per_μm_eV": 4.31, "onset_above_band_gap_eV": 0.4, "onset_of_direct_absorption_at_10_per_μm_eV": 4.58, "direct_absorption_at_589_nm_per_μm": 0, "efficiency_of_an_ideal_solar_cell_0.5_μm_thick_by_direct_absorption_percent": 0.0}, "structure": {"origin_choice": 2, "cell": {"a": 5.957, "b": 13.587, "c": 24.667}, "sites": [["Cs", "16g", 0.125, 0.125, 0.3018], ["Mg", "8a", 0.125, 0.125, 0.125], ["Ge", "8b", 0.125, 0.125, 0.625], ["S", "32h", 0.0999, 0.2816, 0.8246]], "relaxed_in": "r²SCAN+rVV10", "starting_structure": "a calculated one from the Alexandria database"}, "ground_state": {"method": "r²SCAN+rVV10", "program": "dft", "energy_above_hull_meV_per_atom": 34, "magnetic_order": "none"}, "notes_on_the_results": {"notes": ["Every transition is moved up by 0.70 eV, which makes the least direct gap 3.91 eV, as in HSE06. That is also its band gap.", "The transition across r²SCAN+rVV10's least direct gap, at Γ, is weak: its Kane energy 2|p|²/m is 0.05 eV, as a mean over polarisations (0.15 along a, 0.00 along b and 0.00 along c). That is summed over the 2 transitions within about 0.03 eV of the lowest. The first transition at that point whose mean Kane energy is 1 eV or more lies 0.48 eV higher.", "Direct absorption that is under 1 per μm, but can still matter in a thick piece, begins at the least direct gap of 3.91 eV.", "Some polarisation reaches 1 per μm at 4.24 eV, and at 4.37 eV all of them do, a spread of 0.13 eV. By axis, it is first reached at 4.37 eV along a, 4.34 eV along b and 4.24 eV along c.", "Up to 11 eV, the mean ε₂, smoothed by 0.1 eV, has a peak of 7.7 at 7.3 eV."]}, "run_times": {"this_property": ["HSE06 single point with band energies (16 atoms, 15 k-points, bands at 6 k-points): 46 s on 16 vCPUs (Intel Xeon).", "r²SCAN+rVV10 single point with independent-particle optics (16 atoms, 40 k-points, 153 bands, k·p interpolation between the k-points): 1.8 min on 4 vCPUs (Intel Xeon).", "r²SCAN+rVV10 single point with independent-particle optics (16 atoms, 40 k-points, 1 k-point for the optics, 36 empty bands): 58 s on 4 vCPUs (Intel Xeon).", "Together these used 23 vCPU-minutes."]}}